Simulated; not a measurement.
{"formula": "BSeCl", "space_group": "C2/m", "property": "relaxed structure and formation energy", "method": {"name": "r²SCAN+rVV10", "program": "dft", "known_error": "On crystals of molecules or chains in our tests, it missed measured formation enthalpies by 0.07 eV per atom and volumes by 3% on average. Its competing phases and elements may have used any of our builds. Put on one zero, their energies agreed within 0.13 meV per atom in nine of ten, but about one magnetic run in fifty ended in another state."}, "notes": ["The hull is built from a list of measured and predicted phases of these elements, in the same method. Most of those were relaxed by a learned potential and then loosely by DFT, which in a few left the potential's cell as it was.", "The gap in r²SCAN+rVV10 is typically 20 to 30% too narrow, by our tests."], "caution": "Some of these results are doubtful; see the notes after them.", "values": {"formation_energy_eV_per_atom": -0.573, "energy_above_hull_meV_per_atom": 58, "cohesive_energy_eV_per_atom": 4.01, "band_gap_eV": 2.37, "gap_is_direct": false, "least_direct_gap_eV": 2.45, "density_g_per_cm3": 2.9, "volume_Å3_per_atom": 23.88, "magnetic_order": "none", "dimensions_of_bonding": 1, "is_polar": false, "nearest_neighbours_Å": {"B–Cl": 1.73, "B–Se": 1.97}, "neighbours": {"B": "1 Cl at 1.73 Å and 2 Se at 1.97 Å", "Se": "2 B at 1.97 Å (109° apart)", "Cl": "1 B at 1.73 Å"}, "lowest_mixture_of_other_formulas": [{"formula": "BCl3", "space_group": "P6_3/m", "share_of_atoms": 0.444, "formation_energy_eV_per_atom": -1.172, "structure_is_from": "the Materials Project"}, {"formula": "BSe2", "space_group": "P2_1/c", "share_of_atoms": 0.333, "formation_energy_eV_per_atom": -0.17, "structure_is_from": "the Materials Project"}, {"formula": "BSe", "space_group": "C2/m", "share_of_atoms": 0.222, "formation_energy_eV_per_atom": -0.238, "structure_is_from": "our own calculations"}], "energy_above_that_mixture_meV_per_atom": 58}, "structure": {"cell": {"a": 13.092, "b": 3.207, "c": 7.407, "beta": 112.9}, "sites": [["B", "4i", 0.1418, 0, 0.2414], ["Se", "4i", 0.2763, 0, 0.779], ["Cl", "4i", -0.0167, 0, 0.7312]], "relaxed_in": "r²SCAN+rVV10", "before_relaxation": {"source": "a calculated one from the Alexandria database", "space_group": "C2/m", "cell": {"a": 14.049, "b": 3.233, "c": 9.976, "beta": 120.29}, "sites": [["B", "4i", 0.1045, 0, 0.257], ["Se", "4i", 0.3207, 0, 0.7604], ["Cl", "4i", 0.0087, 0, 0.7181]]}}, "notes_on_the_results": {"notes": ["DFT reaches this structure both by itself and after a learned potential has taken the relaxation's first steps. No distortion of lower symmetry was looked for, except any that an order of spins or orbitals brings, so the crystal may be unstable against one.", "The crystal's relaxation moved far from the starting structure.", "Through its 2 Se and 1 Cl, B shares corners with 2 B (B–Se–B 109°).", "The strongest bonds, judged by their lengths, form chains, and the shortest contact between those is B–Cl at 3.53 Å.", "The formation energy is relative to α-rhombohedral B, trigonal Se and Cl₂ molecules.", "Another structure of this formula, one built by analogy with a form of GaSeCl, in space group Pnnm, whose strongest bonds, judged by their lengths, form layers, lies 56 meV per atom below the crystal. That structure has a formation energy of −0.629 eV per atom and 19.3 Å³ per atom, and is listed with 12 atoms in its primitive cell. On its own mesh of k-points, that structure's gap is 3.3 eV in r²SCAN+rVV10.", "No moments survive from a start with parallel spins.", "The band gap is indirect, from a point near k = (0, 0.43, 0) to a point near k = (0.92, 0.48, −0.48). The least direct gap lies at a point near k = (0.92, 0.48, −0.48). Here k is in the reciprocal axes of the conventional cell."]}, "run_times": {"relaxation_and_ground_state": ["The learned potential PET-MAD, first guess at the structure, which DFT may not use (6 atoms): 14 s on 4 vCPUs (Intel Xeon).", "r²SCAN+rVV10 single point, 2 runs (6 atoms, spin-polarised): 9 s (54 k-points) and 17 s (60 k-points) on 4 vCPUs (Intel Xeon).", "r²SCAN+rVV10 relaxation, 4 runs (6 atoms): from 9 s (60 k-points, 2 steps) to 25 s (36 k-points, 13 steps) on 4 vCPUs (Intel Xeon), summing to 65 s.", "r²SCAN+rVV10 relaxation (6 atoms, 288 k-points, 4 steps): 9 s on 16 vCPUs (Intel Xeon).", "r²SCAN+rVV10 single point with band energies, 4 runs (6 atoms, 60 k-points): from 6 s (bands at 15 k-points) to 10 s (bands at 131 k-points) on 4 vCPUs (Intel Xeon), summing to 33 s.", "Together these used 12 vCPU-minutes."]}}